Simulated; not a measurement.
{"series": "a molecule that takes the H off one passivated site (at H123, a dangling bond on Si, backed by two O and one Si) in a stack of SiO₂ on Si(110), by the molecule", "what_changes": "the molecule", "about": "These values are gathered from the members' own records, and the series may have further members that aren't given here. A pair of members is compared in the methods that have both. The methods disagree on it if two put it in opposite orders, each by more than any stated margin, and it's otherwise too close to tell if one is within that margin. Signs are counted likewise. A percentage is null where the mean size is within the margin. Agreement between methods doesn't show that they're right.", "quantities": [{"quantity": "the barrier from the start, in eV", "methods_and_checks": [{"for": ["HCl", "HF"], "about": "Plane-wave PAW DFT, with waves that fade out about a cutoff of 510 eV and end at 561, the one k-point (¼, ¼, ¼) and 0.01 eV of Gaussian smearing. A learned potential proposed each route, and r²SCAN and HSE06 each relaxed its ends and its elastic band, unless a member's note says otherwise. The other hybrids are single points on HSE06's path, and the other functionals on r²SCAN's. Each member has its own lowest route, so the partner atoms can differ, as well as what the series changes. A route has a start and an end. Each is this route's own local minimum, with the reactants or the products side by side, and their lowest form can lie well under it. A site alone was relaxed once from the clean stack's structure, with no search for lower forms. Against 10 measured activation energies of H₂'s reaction with dangling bonds and of the H's loss, with zero-point terms, HSE06 was 0.35 eV off on average (16% of their size). That missed our marks, but beat predicting no change between like cases. The others' mean misses were: HISS 0.36 eV (17%), r²SCAN 0.39 eV (18%). At the Si and Ge of a channel, its barriers counted from H₂ in the gas were on average 0.33 eV too low (21%), and its energies to free an H atom 0.48 eV too high (18%). Some of the measured barriers count from H₂ dissolved in the oxide, which could move that first error by 0.1 eV (6%) either way. Those are all in Si, SiGe, SiC or SiO₂, and no other material's, passivant's or step's energy was checked."}, {"for": ["H₂", "H₂O", "NH₃"], "about": "Plane-wave PAW DFT, with waves that fade out about a cutoff of 510 eV and end at 561, the one k-point (¼, ¼, ¼) and 0.01 eV of Gaussian smearing. A learned potential proposed each route, and r²SCAN and HSE06 each relaxed its ends and its elastic band, unless a member's note says otherwise. The other hybrids are single points on HSE06's path, and the other functionals on r²SCAN's. Each member has its own lowest route, so the partner atoms can differ, as well as what the series changes. A route has a start and an end. Each is this route's own local minimum, with the reactants or the products side by side, and their lowest form can lie well under it. Against 10 measured activation energies of H₂'s reaction with dangling bonds and of the H's loss, with zero-point terms, HSE06 was 0.35 eV off on average (16% of their size). That missed our marks, but beat predicting no change between like cases. The others' mean misses were: HISS 0.36 eV (17%), r²SCAN 0.39 eV (18%). At the Si and Ge of a channel, its barriers counted from H₂ in the gas were on average 0.33 eV too low (21%), and its energies to free an H atom 0.48 eV too high (18%). Some of the measured barriers count from H₂ dissolved in the oxide, which could move that first error by 0.1 eV (6%) either way. Those are all in Si, SiGe, SiC or SiO₂, and no other material's, passivant's or step's energy was checked."}], "members": [{"member": "HCl", "note": "In r²SCAN another route's end, with the products placed otherwise, lies 0.40 eV under this one's, so the barrier from there is that much higher.", "HSE06": 1.34, "HISS": 1.47, "r²SCAN": 1.27, "r²SCAN+rVV10": 1.27, "RPBE": 1.27}, {"member": "HF", "note": "In r²SCAN another route's end, with the products placed otherwise, lies 0.50 eV under this one's, so the barrier from there is that much higher.", "HSE06": 1.55, "HISS": 1.66, "r²SCAN": 1.45, "r²SCAN+rVV10": 1.45, "RPBE": 1.48}, {"member": "H₂", "HSE06": 1.99, "HISS": 2.19, "r²SCAN": 1.93, "r²SCAN+rVV10": 1.93, "RPBE": 1.81}, {"member": "H₂O", "note": "In r²SCAN another route's end, with the products placed otherwise, lies 0.54 eV under this one's, so the barrier from there is that much higher.", "HSE06": 1.74, "HISS": 1.89, "r²SCAN": 1.66, "r²SCAN+rVV10": 1.65, "RPBE": 1.67}, {"member": "NH₃", "note": "In HSE06 and r²SCAN the program warned that an end may lie above its minimum, which would make the barrier from it too low. In HSE06 the path passes a well of at least 0.26 eV, so it is more than one step, and only one of its tops was climbed. In HSE06 the path dips at least 0.26 eV under its start on that side of the top, so the barrier from that dip is higher. In r²SCAN the path passes a well of at least 0.27 eV, so it is more than one step, and only one of its tops was climbed. In r²SCAN the path dips at least 0.27 eV under its start on that side of the top, so the barrier from that dip is higher.", "HSE06": 0.85, "HISS": 0.96, "r²SCAN": 0.84, "r²SCAN+rVV10": 0.84, "RPBE": 0.79}], "agreement": {"margin": 0.05, "all methods": {"on_each_member's_sign": {"agree": 5, "disagree": 0}, "on_each_pair's_order": {"agree": 10, "disagree": 0}}, "HISS against HSE06": {"on_each_member's_sign": {"agree": 5, "disagree": 0}, "on_each_pair's_order": {"agree": 10, "disagree": 0}, "mean_difference": 0.14, "mean_absolute_difference_as_percent_of_the_mean_size": 9.4, "mean_absolute_difference_in_changes_between_members_as_percent_of_their_mean_size": 8.2}, "r²SCAN against HSE06": {"on_each_member's_sign": {"agree": 5, "disagree": 0}, "on_each_pair's_order": {"agree": 10, "disagree": 0}, "mean_difference": -0.064, "mean_absolute_difference_as_percent_of_the_mean_size": 4.3, "mean_absolute_difference_in_changes_between_members_as_percent_of_their_mean_size": 7.5}, "r²SCAN+rVV10 against HSE06": {"on_each_member's_sign": {"agree": 5, "disagree": 0}, "on_each_pair's_order": {"agree": 10, "disagree": 0}, "mean_difference": -0.066, "mean_absolute_difference_as_percent_of_the_mean_size": 4.4, "mean_absolute_difference_in_changes_between_members_as_percent_of_their_mean_size": 7.8}, "RPBE against HSE06": {"on_each_member's_sign": {"agree": 5, "disagree": 0}, "on_each_pair's_order": {"agree": 10, "disagree": 0}, "mean_difference": -0.09, "mean_absolute_difference_as_percent_of_the_mean_size": 6.0, "mean_absolute_difference_in_changes_between_members_as_percent_of_their_mean_size": 9.0}}}, {"quantity": "the reverse barrier, in eV", "methods_and_checks": [{"for": ["HCl", "HF"], "about": "Plane-wave PAW DFT, with waves that fade out about a cutoff of 510 eV and end at 561, the one k-point (¼, ¼, ¼) and 0.01 eV of Gaussian smearing. A learned potential proposed each route, and r²SCAN and HSE06 each relaxed its ends and its elastic band, unless a member's note says otherwise. The other hybrids are single points on HSE06's path, and the other functionals on r²SCAN's. Each member has its own lowest route, so the partner atoms can differ, as well as what the series changes. A route has a start and an end. Each is this route's own local minimum, with the reactants or the products side by side, and their lowest form can lie well under it. A site alone was relaxed once from the clean stack's structure, with no search for lower forms. Against 10 measured activation energies of H₂'s reaction with dangling bonds and of the H's loss, with zero-point terms, HSE06 was 0.35 eV off on average (16% of their size). That missed our marks, but beat predicting no change between like cases. The others' mean misses were: HISS 0.36 eV (17%), r²SCAN 0.39 eV (18%). At the Si and Ge of a channel, its barriers counted from H₂ in the gas were on average 0.33 eV too low (21%), and its energies to free an H atom 0.48 eV too high (18%). Some of the measured barriers count from H₂ dissolved in the oxide, which could move that first error by 0.1 eV (6%) either way. Those are all in Si, SiGe, SiC or SiO₂, and no other material's, passivant's or step's energy was checked."}, {"for": ["H₂", "H₂O", "NH₃"], "about": "Plane-wave PAW DFT, with waves that fade out about a cutoff of 510 eV and end at 561, the one k-point (¼, ¼, ¼) and 0.01 eV of Gaussian smearing. A learned potential proposed each route, and r²SCAN and HSE06 each relaxed its ends and its elastic band, unless a member's note says otherwise. The other hybrids are single points on HSE06's path, and the other functionals on r²SCAN's. Each member has its own lowest route, so the partner atoms can differ, as well as what the series changes. A route has a start and an end. Each is this route's own local minimum, with the reactants or the products side by side, and their lowest form can lie well under it. Against 10 measured activation energies of H₂'s reaction with dangling bonds and of the H's loss, with zero-point terms, HSE06 was 0.35 eV off on average (16% of their size). That missed our marks, but beat predicting no change between like cases. The others' mean misses were: HISS 0.36 eV (17%), r²SCAN 0.39 eV (18%). At the Si and Ge of a channel, its barriers counted from H₂ in the gas were on average 0.33 eV too low (21%), and its energies to free an H atom 0.48 eV too high (18%). Some of the measured barriers count from H₂ dissolved in the oxide, which could move that first error by 0.1 eV (6%) either way. Those are all in Si, SiGe, SiC or SiO₂, and no other material's, passivant's or step's energy was checked."}], "members": [{"member": "HCl", "note": "In r²SCAN another route's end, with the products placed otherwise, lies 0.40 eV under this one's, so the barrier from there is that much higher.", "HSE06": 1.61, "HISS": 1.74, "r²SCAN": 1.61, "r²SCAN+rVV10": 1.63, "RPBE": 1.53}, {"member": "HF", "note": "In r²SCAN another route's end, with the products placed otherwise, lies 0.50 eV under this one's, so the barrier from there is that much higher.", "HSE06": 2.06, "HISS": 2.25, "r²SCAN": 2.06, "r²SCAN+rVV10": 2.06, "RPBE": 1.81}, {"member": "H₂", "HSE06": 2.42, "HISS": 2.58, "r²SCAN": 2.37, "r²SCAN+rVV10": 2.37, "RPBE": 2.41}, {"member": "H₂O", "note": "In r²SCAN another route's end, with the products placed otherwise, lies 0.54 eV under this one's, so the barrier from there is that much higher.", "HSE06": 1.77, "HISS": 1.98, "r²SCAN": 1.75, "r²SCAN+rVV10": 1.74, "RPBE": 1.48}, {"member": "NH₃", "note": "In HSE06 and r²SCAN the program warned that an end may lie above its minimum, which would make the barrier from it too low. In HSE06 the path passes a well of at least 0.26 eV, so it is more than one step, and only one of its tops was climbed. In HSE06 the path dips at least 0.26 eV under its start on that side of the top, so the barrier from that dip is higher. In r²SCAN the path passes a well of at least 0.27 eV, so it is more than one step, and only one of its tops was climbed. In r²SCAN the path dips at least 0.27 eV under its start on that side of the top, so the barrier from that dip is higher.", "HSE06": 2.04, "HISS": 2.18, "r²SCAN": 2.08, "r²SCAN+rVV10": 2.07, "RPBE": 2.07}], "agreement": {"margin": 0.05, "all methods": {"on_each_member's_sign": {"agree": 5, "disagree": 0}, "on_each_pair's_order": {"agree": 8, "disagree": 1, "too_close_to_tell": 1}}, "HISS against HSE06": {"on_each_member's_sign": {"agree": 5, "disagree": 0}, "on_each_pair's_order": {"agree": 9, "disagree": 0, "too_close_to_tell": 1}, "mean_difference": 0.166, "mean_absolute_difference_as_percent_of_the_mean_size": 8.4, "mean_absolute_difference_in_changes_between_members_as_percent_of_their_mean_size": 11.0}, "r²SCAN against HSE06": {"on_each_member's_sign": {"agree": 5, "disagree": 0}, "on_each_pair's_order": {"agree": 9, "disagree": 0, "too_close_to_tell": 1}, "mean_difference": -0.006, "mean_absolute_difference_as_percent_of_the_mean_size": 1.1, "mean_absolute_difference_in_changes_between_members_as_percent_of_their_mean_size": 10.5}, "r²SCAN+rVV10 against HSE06": {"on_each_member's_sign": {"agree": 5, "disagree": 0}, "on_each_pair's_order": {"agree": 9, "disagree": 0, "too_close_to_tell": 1}, "mean_difference": -0.006, "mean_absolute_difference_as_percent_of_the_mean_size": 1.3, "mean_absolute_difference_in_changes_between_members_as_percent_of_their_mean_size": 11.0}, "RPBE against HSE06": {"on_each_member's_sign": {"agree": 5, "disagree": 0}, "on_each_pair's_order": {"agree": 8, "disagree": 0, "too_close_to_tell": 2}, "mean_difference": -0.12, "mean_absolute_difference_as_percent_of_the_mean_size": 6.7, "mean_absolute_difference_in_changes_between_members_as_percent_of_their_mean_size": 46.1}}}, {"quantity": "the reaction energy, in eV", "methods_and_checks": [{"for": ["HCl", "HF"], "about": "Plane-wave PAW DFT, with waves that fade out about a cutoff of 510 eV and end at 561, the one k-point (¼, ¼, ¼) and 0.01 eV of Gaussian smearing. A learned potential proposed each route, and r²SCAN and HSE06 each relaxed its ends and its elastic band, unless a member's note says otherwise. The other hybrids are single points on HSE06's path, and the other functionals on r²SCAN's. Each member has its own lowest route, so the partner atoms can differ, as well as what the series changes. A route has a start and an end. Each is this route's own local minimum, with the reactants or the products side by side, and their lowest form can lie well under it. A site alone was relaxed once from the clean stack's structure, with no search for lower forms. Against 10 measured activation energies of H₂'s reaction with dangling bonds and of the H's loss, with zero-point terms, HSE06 was 0.35 eV off on average (16% of their size). That missed our marks, but beat predicting no change between like cases. The others' mean misses were: HISS 0.36 eV (17%), r²SCAN 0.39 eV (18%). At the Si and Ge of a channel, its barriers counted from H₂ in the gas were on average 0.33 eV too low (21%), and its energies to free an H atom 0.48 eV too high (18%). Some of the measured barriers count from H₂ dissolved in the oxide, which could move that first error by 0.1 eV (6%) either way. Those are all in Si, SiGe, SiC or SiO₂, and no other material's, passivant's or step's energy was checked."}, {"for": ["H₂", "H₂O", "NH₃"], "about": "Plane-wave PAW DFT, with waves that fade out about a cutoff of 510 eV and end at 561, the one k-point (¼, ¼, ¼) and 0.01 eV of Gaussian smearing. A learned potential proposed each route, and r²SCAN and HSE06 each relaxed its ends and its elastic band, unless a member's note says otherwise. The other hybrids are single points on HSE06's path, and the other functionals on r²SCAN's. Each member has its own lowest route, so the partner atoms can differ, as well as what the series changes. A route has a start and an end. Each is this route's own local minimum, with the reactants or the products side by side, and their lowest form can lie well under it. Against 10 measured activation energies of H₂'s reaction with dangling bonds and of the H's loss, with zero-point terms, HSE06 was 0.35 eV off on average (16% of their size). That missed our marks, but beat predicting no change between like cases. The others' mean misses were: HISS 0.36 eV (17%), r²SCAN 0.39 eV (18%). At the Si and Ge of a channel, its barriers counted from H₂ in the gas were on average 0.33 eV too low (21%), and its energies to free an H atom 0.48 eV too high (18%). Some of the measured barriers count from H₂ dissolved in the oxide, which could move that first error by 0.1 eV (6%) either way. Those are all in Si, SiGe, SiC or SiO₂, and no other material's, passivant's or step's energy was checked."}], "members": [{"member": "HCl", "note": "In r²SCAN another route's end, with the products placed otherwise, lies 0.40 eV under this one's, so the barrier from there is that much higher.", "HSE06": -0.27, "HISS": -0.26, "r²SCAN": -0.34, "r²SCAN+rVV10": -0.36, "RPBE": -0.25}, {"member": "HF", "note": "In r²SCAN another route's end, with the products placed otherwise, lies 0.50 eV under this one's, so the barrier from there is that much higher.", "HSE06": -0.5, "HISS": -0.59, "r²SCAN": -0.61, "r²SCAN+rVV10": -0.61, "RPBE": -0.33}, {"member": "H₂", "HSE06": -0.44, "HISS": -0.39, "r²SCAN": -0.44, "r²SCAN+rVV10": -0.44, "RPBE": -0.6}, {"member": "H₂O", "note": "In r²SCAN another route's end, with the products placed otherwise, lies 0.54 eV under this one's, so the barrier from there is that much higher.", "HSE06": -0.03, "HISS": -0.1, "r²SCAN": -0.09, "r²SCAN+rVV10": -0.09, "RPBE": 0.19}, {"member": "NH₃", "note": "In HSE06 and r²SCAN the program warned that an end may lie above its minimum, which would make the barrier from it too low. In HSE06 the path passes a well of at least 0.26 eV, so it is more than one step, and only one of its tops was climbed. In HSE06 the path dips at least 0.26 eV under its start on that side of the top, so the barrier from that dip is higher. In r²SCAN the path passes a well of at least 0.27 eV, so it is more than one step, and only one of its tops was climbed. In r²SCAN the path dips at least 0.27 eV under its start on that side of the top, so the barrier from that dip is higher.", "HSE06": -1.18, "HISS": -1.21, "r²SCAN": -1.24, "r²SCAN+rVV10": -1.23, "RPBE": -1.28}], "agreement": {"margin": 0.05, "all methods": {"on_each_member's_sign": {"agree": 4, "disagree": 1}, "on_each_pair's_order": {"agree": 9, "disagree": 1}}, "HISS against HSE06": {"on_each_member's_sign": {"agree": 4, "disagree": 0, "too_close_to_tell": 1}, "on_each_pair's_order": {"agree": 10, "disagree": 0}, "mean_difference": -0.026, "mean_absolute_difference_as_percent_of_the_mean_size": 10.3, "mean_absolute_difference_in_changes_between_members_as_percent_of_their_mean_size": 14.2}, "r²SCAN against HSE06": {"on_each_member's_sign": {"agree": 4, "disagree": 0, "too_close_to_tell": 1}, "on_each_pair's_order": {"agree": 10, "disagree": 0}, "mean_difference": -0.06, "mean_absolute_difference_as_percent_of_the_mean_size": 12.4, "mean_absolute_difference_in_changes_between_members_as_percent_of_their_mean_size": 9.1}, "r²SCAN+rVV10 against HSE06": {"on_each_member's_sign": {"agree": 4, "disagree": 0, "too_close_to_tell": 1}, "on_each_pair's_order": {"agree": 10, "disagree": 0}, "mean_difference": -0.062, "mean_absolute_difference_as_percent_of_the_mean_size": 12.8, "mean_absolute_difference_in_changes_between_members_as_percent_of_their_mean_size": 10.3}, "RPBE against HSE06": {"on_each_member's_sign": {"agree": 4, "disagree": 0, "too_close_to_tell": 1}, "on_each_pair's_order": {"agree": 9, "disagree": 1}, "mean_difference": 0.03, "mean_absolute_difference_as_percent_of_the_mean_size": 27.7, "mean_absolute_difference_in_changes_between_members_as_percent_of_their_mean_size": 40.7}}}, {"quantity": "the top's height over the separated reactants, with the site neutral, any molecule in the gas and any carrier at the band edge of Si, in eV", "methods_and_checks": [{"for": ["HCl", "HF"], "about": "Plane-wave PAW DFT, with waves that fade out about a cutoff of 510 eV and end at 561, the one k-point (¼, ¼, ¼) and 0.01 eV of Gaussian smearing. A learned potential proposed each route, and r²SCAN and HSE06 each relaxed its ends and its elastic band, unless a member's note says otherwise. The other hybrids are single points on HSE06's path, and the other functionals on r²SCAN's. Each member has its own lowest route, so the partner atoms can differ, as well as what the series changes. A route has a start and an end. Each is this route's own local minimum, with the reactants or the products side by side, and their lowest form can lie well under it. A site alone was relaxed once from the clean stack's structure, with no search for lower forms. Against 10 measured activation energies of H₂'s reaction with dangling bonds and of the H's loss, with zero-point terms, HSE06 was 0.35 eV off on average (16% of their size). That missed our marks, but beat predicting no change between like cases. The others' mean misses were: HISS 0.36 eV (17%), r²SCAN 0.39 eV (18%). At the Si and Ge of a channel, its barriers counted from H₂ in the gas were on average 0.33 eV too low (21%), and its energies to free an H atom 0.48 eV too high (18%). Some of the measured barriers count from H₂ dissolved in the oxide, which could move that first error by 0.1 eV (6%) either way. Those are all in Si, SiGe, SiC or SiO₂, and no other material's, passivant's or step's energy was checked."}, {"for": ["H₂", "H₂O", "NH₃"], "about": "Plane-wave PAW DFT, with waves that fade out about a cutoff of 510 eV and end at 561, the one k-point (¼, ¼, ¼) and 0.01 eV of Gaussian smearing. A learned potential proposed each route, and r²SCAN and HSE06 each relaxed its ends and its elastic band, unless a member's note says otherwise. The other hybrids are single points on HSE06's path, and the other functionals on r²SCAN's. Each member has its own lowest route, so the partner atoms can differ, as well as what the series changes. A route has a start and an end. Each is this route's own local minimum, with the reactants or the products side by side, and their lowest form can lie well under it. Against 10 measured activation energies of H₂'s reaction with dangling bonds and of the H's loss, with zero-point terms, HSE06 was 0.35 eV off on average (16% of their size). That missed our marks, but beat predicting no change between like cases. The others' mean misses were: HISS 0.36 eV (17%), r²SCAN 0.39 eV (18%). At the Si and Ge of a channel, its barriers counted from H₂ in the gas were on average 0.33 eV too low (21%), and its energies to free an H atom 0.48 eV too high (18%). Some of the measured barriers count from H₂ dissolved in the oxide, which could move that first error by 0.1 eV (6%) either way. Those are all in Si, SiGe, SiC or SiO₂, and no other material's, passivant's or step's energy was checked."}], "members": [{"member": "HCl", "note": "In r²SCAN another route's end, with the products placed otherwise, lies 0.40 eV under this one's, so the barrier from there is that much higher.", "HSE06": 1.86, "HISS": 1.91, "r²SCAN": 1.58, "r²SCAN+rVV10": 1.3, "RPBE": 2.37}, {"member": "HF", "note": "In r²SCAN another route's end, with the products placed otherwise, lies 0.50 eV under this one's, so the barrier from there is that much higher.", "HSE06": 1.34, "HISS": 1.4, "r²SCAN": 1.07, "r²SCAN+rVV10": 0.92, "RPBE": 1.57}, {"member": "H₂", "HSE06": 2.51, "HISS": 2.64, "r²SCAN": 2.4, "r²SCAN+rVV10": 2.3, "RPBE": 2.68}, {"member": "H₂O", "note": "In r²SCAN another route's end, with the products placed otherwise, lies 0.54 eV under this one's, so the barrier from there is that much higher.", "HSE06": 1.51, "HISS": 1.6, "r²SCAN": 1.23, "r²SCAN+rVV10": 1.03, "RPBE": 1.86}, {"member": "NH₃", "note": "In HSE06 and r²SCAN the program warned that an end may lie above its minimum, which would make the barrier from it too low. In HSE06 the path passes a well of at least 0.26 eV, so it is more than one step, and only one of its tops was climbed. In HSE06 the path dips at least 0.26 eV under its start on that side of the top, so the barrier from that dip is higher. In r²SCAN the path passes a well of at least 0.27 eV, so it is more than one step, and only one of its tops was climbed. In r²SCAN the path dips at least 0.27 eV under its start on that side of the top, so the barrier from that dip is higher.", "HSE06": 1.93, "HISS": 1.98, "r²SCAN": 1.69, "r²SCAN+rVV10": 1.43, "RPBE": 2.5}], "agreement": {"margin": 0.05, "all methods": {"on_each_member's_sign": {"agree": 5, "disagree": 0}, "on_each_pair's_order": {"agree": 10, "disagree": 0}}, "HISS against HSE06": {"on_each_member's_sign": {"agree": 5, "disagree": 0}, "on_each_pair's_order": {"agree": 10, "disagree": 0}, "mean_difference": 0.076, "mean_absolute_difference_as_percent_of_the_mean_size": 4.2, "mean_absolute_difference_in_changes_between_members_as_percent_of_their_mean_size": 7.2}, "r²SCAN against HSE06": {"on_each_member's_sign": {"agree": 5, "disagree": 0}, "on_each_pair's_order": {"agree": 10, "disagree": 0}, "mean_difference": -0.236, "mean_absolute_difference_as_percent_of_the_mean_size": 12.9, "mean_absolute_difference_in_changes_between_members_as_percent_of_their_mean_size": 13.8}, "r²SCAN+rVV10 against HSE06": {"on_each_member's_sign": {"agree": 5, "disagree": 0}, "on_each_pair's_order": {"agree": 10, "disagree": 0}, "mean_difference": -0.434, "mean_absolute_difference_as_percent_of_the_mean_size": 23.7, "mean_absolute_difference_in_changes_between_members_as_percent_of_their_mean_size": 28.3}, "RPBE against HSE06": {"on_each_member's_sign": {"agree": 5, "disagree": 0}, "on_each_pair's_order": {"agree": 10, "disagree": 0}, "mean_difference": 0.366, "mean_absolute_difference_as_percent_of_the_mean_size": 20.0, "mean_absolute_difference_in_changes_between_members_as_percent_of_their_mean_size": 39.1}}}, {"quantity": "the reaction energy between the separated reactants and products, in eV", "methods_and_checks": ["Plane-wave PAW DFT, with waves that fade out about a cutoff of 510 eV and end at 561, the one k-point (¼, ¼, ¼) and 0.01 eV of Gaussian smearing. A learned potential proposed each route, and r²SCAN and HSE06 each relaxed its ends and its elastic band, unless a member's note says otherwise. The other hybrids are single points on HSE06's path, and the other functionals on r²SCAN's. Each member has its own lowest route, so the partner atoms can differ, as well as what the series changes. A route has a start and an end. Each is this route's own local minimum, with the reactants or the products side by side, and their lowest form can lie well under it. A site alone was relaxed once from the clean stack's structure, with no search for lower forms. Against 10 measured activation energies of H₂'s reaction with dangling bonds and of the H's loss, with zero-point terms, HSE06 was 0.35 eV off on average (16% of their size). That missed our marks, but beat predicting no change between like cases. The others' mean misses were: HISS 0.36 eV (17%), r²SCAN 0.39 eV (18%). At the Si and Ge of a channel, its barriers counted from H₂ in the gas were on average 0.33 eV too low (21%), and its energies to free an H atom 0.48 eV too high (18%). Some of the measured barriers count from H₂ dissolved in the oxide, which could move that first error by 0.1 eV (6%) either way. Those are all in Si, SiGe, SiC or SiO₂, and no other material's, passivant's or step's energy was checked."], "members": [{"member": "HCl", "note": "In r²SCAN another route's end, with the products placed otherwise, lies 0.40 eV under this one's, so the barrier from there is that much higher.", "HSE06": -0.22, "HISS": -0.28, "r²SCAN": -0.45, "r²SCAN+rVV10": -0.64, "RPBE": 0.12}, {"member": "HF", "note": "In r²SCAN another route's end, with the products placed otherwise, lies 0.50 eV under this one's, so the barrier from there is that much higher.", "HSE06": -1.3, "HISS": -1.37, "r²SCAN": -1.53, "r²SCAN+rVV10": -1.58, "RPBE": -1.18}], "agreement": {"margin": 0.05, "all methods": {"on_each_member's_sign": {"agree": 1, "disagree": 1}, "on_each_pair's_order": {"agree": 1, "disagree": 0}}, "HISS against HSE06": {"on_each_member's_sign": {"agree": 2, "disagree": 0}, "on_each_pair's_order": {"agree": 1, "disagree": 0}, "mean_difference": -0.065, "mean_absolute_difference_as_percent_of_the_mean_size": 8.6, "mean_absolute_difference_in_changes_between_members_as_percent_of_their_mean_size": 0.9}, "r²SCAN against HSE06": {"on_each_member's_sign": {"agree": 2, "disagree": 0}, "on_each_pair's_order": {"agree": 1, "disagree": 0}, "mean_difference": -0.23, "mean_absolute_difference_as_percent_of_the_mean_size": 30.3, "mean_absolute_difference_in_changes_between_members_as_percent_of_their_mean_size": 0.0}, "r²SCAN+rVV10 against HSE06": {"on_each_member's_sign": {"agree": 2, "disagree": 0}, "on_each_pair's_order": {"agree": 1, "disagree": 0}, "mean_difference": -0.35, "mean_absolute_difference_as_percent_of_the_mean_size": 46.1, "mean_absolute_difference_in_changes_between_members_as_percent_of_their_mean_size": 13.0}, "RPBE against HSE06": {"on_each_member's_sign": {"agree": 1, "disagree": 1}, "on_each_pair's_order": {"agree": 1, "disagree": 0}, "mean_difference": 0.23, "mean_absolute_difference_as_percent_of_the_mean_size": 30.3, "mean_absolute_difference_in_changes_between_members_as_percent_of_their_mean_size": 20.4}}}]}